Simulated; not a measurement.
{"material": "amorphous Ti₀.₅Y₀.₅O₁.₂₇N₀.₃₂ on monolayer MoS₂", "family": "amorphous insulators on monolayer channels", "design": {"channel": "MoS2", "host": "Y", "guest": "Ti", "share": 0.5, "nitrogen": 0.2}, "what": "one periodic stack of amorphous Ti₀.₅Y₀.₅O₁.₂₇N₀.₃₂ and monolayer MoS₂, with two interfaces", "formula": "Mo12Ti22Y22H8N14O60S24", "method": "A stack is periodic, with one perfect trigonal prismatic sheet of 12 formula units between the two faces of a film of the insulator. The film was melted and quenched alone by the learned potential PET-MAD, with every mass set to 25 u, and four hydrogens on each face, which extra anions balance (two H₂O in an oxide). Restraints kept it within 21 Å, the anions apart, and each hydrogen on an anion near its face. That potential, with D3's dispersion, laid the sheet on the film and set the stack's height. Then r²SCAN+rVV10 relaxed its atoms for up to about eight steps at Γ, and r²SCAN at one other k-point lined up the sheet and the film's middle by the potentials at their atoms. The insulator's edges are medians over 6 cells of the glass alone, which PET-MAD quenched and r²SCAN relaxed. They are from PBE0 with 1/ε∞ of exact exchange, in one snapshot of PET-MAD's zero-point and 300 K vibrations. The sheet is cut from the 2H crystal, as r²SCAN+rVV10 relaxes that. Its edges are the free sheet's in HSE06, each moved as spin–orbit coupling moves r²SCAN's. The code is our DFT code, but for the crystal, the spin–orbit shifts and the glass's ε∞, which are VASP's.", "check_against_measurements": {"summary": "This method failed its check, against 20 barriers for holes by photoemission on MoS₂ and WS₂ of one or more layers. A change of insulator was 1.31 eV off (root mean square), where 0.5 was allowed and predicting no change gives 1.28. The values were 1.0 eV off, and the worst, one each of TiO₂ and ZnO, 2.5 eV. Three changes of channel on silica were 0.95 eV off, against 0.57. Six conduction edges by internal photoemission were from 0.4 eV too low to 1.4 eV too high. These figures are from before hydrogen was tethered to the anions in the melt. The channel's gap, which the barrier for electrons subtracts, is unchecked, as are the density, the permittivity and the bonds.", "properties": {}}, "caveats": ["The barriers rest on the dipoles of the film's faces, which the potential and the assumed amount of hydrogen set, and the standard errors leave that out. The potential feels no long-range field, and nothing keeps a film unpolarised. So a stack's barriers are for the film's middle, between faces whose own can differ by 2 eV. An insulator that is grown on a sheet may meet it quite differently, and its screening of the sheet's gap isn't included.", "A stack has a gap if r²SCAN gives it over 0.3 eV at its one k-point. The others are averaged in, and the mean is unsound if they are the majority.", "By our own rule, a cell is partly crystallised if its cations' strongest Bragg peak is over half a perfect crystal's. Glassy ones have 0.15 to 0.4 of it, and some lie between.", "The hybrid's gaps of these glasses can miss those of real films by about 2 eV either way. Silica's is 9.9 eV against a measured 8.9 (Afanas'ev and Stesmans, 2000).", "The quick quench leaves defects in some films, such as molecules of water, or silicon with under four anions."], "against_photoemission": "This very pair wasn't compared. In the check's TiO₂ on monolayer MoS₂, the barrier for holes is within 0.1 eV of one group's measured value. In the check's TiO₂ on multilayer MoS₂, the barrier for holes is 2.49 eV above one group's measured value. Those two groups' measurements conflict by about 2.5 eV, once the calculated change with thickness is allowed for. Nitrogen moves the valence edge, and this design may miss by another amount.", "this_stack": {"electron_barrier_ev": 2.418, "hole_barrier_ev": -0.264, "r2scan_gap_at_one_k_point_ev": 1.025}, "mean_of_all_stacks": {"electron_barrier_ev": 2.065, "hole_barrier_ev": 0.09, "percent_with_a_gap": 100.0}, "partly_crystallised": false, "strongest_bragg_peak_of_the_cations": 0.37, "closest_pair_across_without_hydrogen": {"atoms": "S–O", "angstrom": 2.78}, "hydrogens_on_no_anion": 0, "oxygens_with_two_or_more_hydrogens": 0, "quench_ps": 14.7, "structure_from_learned_potential": {"lattice_angstrom": [[11.0, 0.0, 0.0], [-5.5, 9.526, 0.0], [0.0, 0.0, 24.265]], "sites_fractional": [["Mo", 0.1654, 0.6774, 0.048], ["S", 0.8347, 0.3472, 0.9824], ["S", 0.8356, 0.3484, 0.111], ["Mo", 0.335, 0.0123, 0.0472], ["S", 0.0019, 0.6791, 0.9825], ["S", 0.9987, 0.6804, 0.1108], ["Mo", 0.1683, 0.181, 0.0449], ["S", 0.8346, 0.8476, 0.9809], ["S", 0.8341, 0.8494, 0.1083], ["Mo", 0.3349, 0.514, 0.0464], ["S", 0.0018, 0.1823, 0.9808], ["S", 0.0015, 0.1811, 0.1087], ["Mo", 0.5018, 0.8458, 0.0476], ["S", 0.1689, 0.5144, 0.9833], ["S", 0.1675, 0.5117, 0.1112], ["Mo", 0.5021, 0.3477, 0.0455], ["S", 0.1697, 0.0125, 0.9819], ["S", 0.1671, 0.0134, 0.1092], ["Mo", 0.6674, 0.6808, 0.0454], ["S", 0.3359, 0.3485, 0.9812], ["S", 0.3346, 0.3461, 0.1095], ["Mo", 0.8347, 0.0147, 0.0448], ["S", 0.5004, 0.6813, 0.9823], ["S", 0.5019, 0.6795, 0.1108], ["Mo", 0.6695, 0.1801, 0.047], ["S", 0.3325, 0.8419, 0.9858], ["S", 0.3342, 0.8461, 0.1118], ["Mo", 0.835, 0.5141, 0.0462], ["S", 0.5021, 0.1774, 0.9833], ["S", 0.5028, 0.1821, 0.1109], ["Mo", 0.0002, 0.8458, 0.0455], ["S", 0.669, 0.5146, 0.9816], ["S", 0.6682, 0.5148, 0.1099], ["Mo", 0.0018, 0.3479, 0.046], ["S", 0.665, 0.0121, 0.9824], ["S", 0.6702, 0.014, 0.1107], ["Ti", 0.7732, 0.1334, 0.6703], ["N", 0.7256, 0.0758, 0.5963], ["N", 0.3411, 0.5472, 0.3742], ["Ti", 0.9434, 0.5722, 0.372], ["Ti", 0.9385, 0.5291, 0.5092], ["O", 0.437, 0.2592, 0.6396], ["Ti", 0.3984, 0.5027, 0.4418], ["O", 0.3198, 0.4166, 0.2522], ["Y", 0.2463, 0.0838, 0.6018], ["Y", 0.5008, 0.1649, 0.7026], ["Y", 0.9243, 0.3005, 0.823], ["Ti", 0.7841, 0.614, 0.6067], ["O", 0.7994, 0.3966, 0.3576], ["N", 0.2223, 0.439, 0.4773], ["O", 0.6189, 0.2149, 0.5499], ["O", 0.4035, 0.9873, 0.6272], ["Y", 0.1309, 0.8655, 0.4873], ["O", 0.6662, 0.8548, 0.4138], ["Y", 0.0357, 0.4726, 0.6468], ["O", 0.4807, 0.8445, 0.5519], ["O", 0.9729, 0.254, 0.663], ["N", 0.4782, 0.6575, 0.7091], ["O", 0.1878, 0.0301, 0.8383], ["O", 0.4963, 0.0869, 0.7922], ["Ti", 0.6402, 0.016, 0.7819], ["N", 0.6879, 0.0674, 0.48], ["O", 0.5951, 0.5182, 0.6009], ["Ti", 0.9951, 0.8553, 0.8256], ["N", 0.6243, 0.8482, 0.7945], ["Y", 0.2816, 0.3508, 0.8039], ["O", 0.046, 0.0733, 0.2171], ["O", 0.7073, 0.1462, 0.8546], ["Y", 0.38, 0.7877, 0.6741], ["N", 0.9095, 0.9408, 0.3248], ["O", 0.7876, 0.6215, 0.7407], ["O", 0.5794, 0.002, 0.706], ["Ti", 0.8019, 0.7444, 0.2841], ["O", 0.4879, 0.545, 0.818], ["Y", 0.6713, 0.5258, 0.8247], ["N", 0.0968, 0.7714, 0.7943], ["O", 0.6354, 0.7507, 0.2915], ["O", 0.1115, 0.5784, 0.3737], ["O", 0.0723, 0.0066, 0.6555], ["O", 0.5642, 0.3181, 0.8692], ["O", 0.8293, 0.1483, 0.3815], ["N", 0.0478, 0.5349, 0.8574], ["Ti", 0.5525, 0.3581, 0.415], ["Ti", 0.494, 0.0221, 0.5613], ["Y", 0.4891, 0.5203, 0.3098], ["O", 0.8618, 0.6501, 0.5379], ["O", 0.2035, 0.8828, 0.4004], ["Y", 0.7444, 0.6771, 0.4634], ["Y", 0.296, 0.6289, 0.5332], ["Ti", 0.3142, 0.702, 0.3849], ["Y", 0.6646, 0.3286, 0.2864], ["O", 0.2576, 0.3001, 0.72], ["O", 0.8941, 0.3565, 0.4598], ["O", 0.3476, 0.7929, 0.7737], ["Ti", 0.0522, 0.8935, 0.3632], ["Y", 0.0327, 0.807, 0.702], ["O", 0.2737, 0.9826, 0.7256], ["O", 0.5157, 0.6353, 0.4922], ["Ti", 0.0667, 0.0951, 0.2931], ["O", 0.3898, 0.7672, 0.4522], ["Ti", 0.7377, 0.2108, 0.426], ["N", 0.1892, 0.042, 0.3201], ["O", 0.9563, 0.8696, 0.433], ["O", 0.588, 0.5414, 0.3965], ["O", 0.8793, 0.7935, 0.2177], ["O", 0.9222, 0.6218, 0.4386], ["O", 0.1558, 0.6793, 0.6948], ["O", 0.6956, 0.547, 0.2775], ["O", 0.5965, 0.1103, 0.3004], ["O", 0.4245, 0.8505, 0.3417], ["O", 0.7561, 0.8634, 0.5151], ["O", 0.9635, 0.1772, 0.5296], ["Y", 0.8945, 0.9834, 0.5914], ["Y", 0.0859, 0.3601, 0.3953], ["Ti", 0.5468, 0.1519, 0.8634], ["O", 0.1007, 0.1857, 0.4324], ["O", 0.3451, 0.0228, 0.5261], ["O", 0.4933, 0.3049, 0.335], ["Ti", 0.7905, 0.4529, 0.7197], ["Y", 0.5075, 0.3342, 0.545], ["O", 0.3763, 0.9705, 0.8755], ["Y", 0.3949, 0.0467, 0.3494], ["Ti", 0.1261, 0.6104, 0.7768], ["N", 0.1132, 0.6598, 0.5215], ["N", 0.9476, 0.9052, 0.7627], ["Y", 0.6623, 0.9452, 0.3313], ["Ti", 0.5918, 0.8581, 0.4836], ["O", 0.7314, 0.2852, 0.6753], ["Y", 0.7269, 0.7893, 0.7223], ["N", 0.949, 0.4595, 0.752], ["O", 0.8498, 0.7098, 0.8605], ["O", 0.1019, 0.2795, 0.3123], ["O", 0.0781, 0.0062, 0.5359], ["Ti", 0.8002, 0.2062, 0.543], ["Y", 0.8887, 0.0257, 0.4468], ["Ti", 0.2852, 0.9215, 0.7932], ["O", 0.2657, 0.5635, 0.6206], ["O", 0.3971, 0.3237, 0.4546], ["O", 0.9471, 0.7128, 0.3283], ["Y", 0.3774, 0.4359, 0.6504], ["O", 0.8165, 0.985, 0.6775], ["O", 0.9068, 0.4011, 0.5675], ["O", 0.0635, 0.2243, 0.8127], ["O", 0.6681, 0.4349, 0.4752], ["O", 0.8183, 0.1406, 0.7571], ["N", 0.2829, 0.2963, 0.5658], ["O", 0.8887, 0.5671, 0.6523], ["O", 0.555, 0.1825, 0.4142], ["Ti", 0.4475, 0.6782, 0.7816], ["Y", 0.0236, 0.1241, 0.7249], ["Ti", 0.1587, 0.2548, 0.5083], ["O", 0.6236, 0.3595, 0.7575], ["O", 0.8277, 0.775, 0.6374], ["O", 0.2387, 0.5264, 0.791], ["H", 0.1274, 0.1066, 0.1938], ["H", 0.3, 0.4164, 0.2137], ["H", 0.1842, 0.3438, 0.2869], ["H", 0.9434, 0.8947, 0.2112], ["H", 0.1251, 0.5591, 0.8856], ["H", 0.9913, 0.5788, 0.8717], ["H", 0.3437, 0.9143, 0.9088], ["H", 0.2271, 0.0385, 0.8747]]}, "structure_after_r2scan": {"lattice_angstrom": [[11.0, 0.0, 0.0], [-5.5, 9.526, 0.0], [0.0, 0.0, 24.265]], "sites_fractional": [["Mo", 0.1855, 0.6714, 0.0438], ["S", 0.8533, 0.3393, 0.9776], ["S", 0.8545, 0.3403, 0.1064], ["Mo", 0.354, 0.0054, 0.0432], ["S", 0.0212, 0.6739, 0.9785], ["S", 0.018, 0.6728, 0.1073], ["Mo", 0.1873, 0.1738, 0.0417], ["S", 0.8545, 0.8409, 0.9772], ["S", 0.8533, 0.8417, 0.1051], ["Mo", 0.3547, 0.5066, 0.0427], ["S", 0.021, 0.174, 0.9767], ["S", 0.0204, 0.1743, 0.1055], ["Mo", 0.5218, 0.8389, 0.0439], ["S", 0.1888, 0.5076, 0.9785], ["S", 0.1866, 0.5043, 0.1073], ["Mo", 0.5213, 0.3401, 0.0416], ["S", 0.1879, 0.0061, 0.9784], ["S", 0.1869, 0.0068, 0.1064], ["Mo", 0.6879, 0.6737, 0.0418], ["S", 0.3544, 0.3408, 0.9773], ["S", 0.3544, 0.339, 0.1063], ["Mo", 0.8542, 0.0074, 0.0414], ["S", 0.5207, 0.6738, 0.9781], ["S", 0.5221, 0.6718, 0.1075], ["Mo", 0.6879, 0.1723, 0.0426], ["S", 0.3535, 0.8355, 0.9812], ["S", 0.3537, 0.8389, 0.1081], ["Mo", 0.8536, 0.5067, 0.042], ["S", 0.521, 0.1707, 0.9786], ["S", 0.5216, 0.1741, 0.1068], ["Mo", 0.0198, 0.8399, 0.0423], ["S", 0.6876, 0.5072, 0.9772], ["S", 0.6872, 0.5067, 0.1064], ["Mo", 0.0209, 0.3402, 0.0417], ["S", 0.6853, 0.0046, 0.978], ["S", 0.6895, 0.0071, 0.1073], ["Ti", 0.768, 0.1368, 0.6722], ["N", 0.7224, 0.0795, 0.5983], ["N", 0.3374, 0.5438, 0.3731], ["Ti", 0.9445, 0.5785, 0.3739], ["Ti", 0.9319, 0.5308, 0.5116], ["O", 0.429, 0.2626, 0.6402], ["Ti", 0.3924, 0.5057, 0.4431], ["O", 0.3228, 0.4122, 0.2506], ["Y", 0.2388, 0.0838, 0.6028], ["Y", 0.4947, 0.1682, 0.7017], ["Y", 0.9161, 0.3052, 0.8239], ["Ti", 0.7782, 0.6202, 0.6082], ["O", 0.8055, 0.4004, 0.3599], ["N", 0.2147, 0.4412, 0.4773], ["O", 0.6096, 0.216, 0.5512], ["O", 0.3986, 0.9919, 0.627], ["Y", 0.12, 0.8651, 0.4886], ["O", 0.6652, 0.8537, 0.4164], ["Y", 0.0283, 0.4762, 0.6477], ["O", 0.4731, 0.8448, 0.5525], ["O", 0.9678, 0.2597, 0.6669], ["N", 0.4708, 0.6616, 0.7101], ["O", 0.1838, 0.0384, 0.8361], ["O", 0.4855, 0.0919, 0.7914], ["Ti", 0.6297, 0.0192, 0.7829], ["N", 0.6798, 0.0657, 0.4817], ["O", 0.5894, 0.5216, 0.6044], ["Ti", 0.989, 0.8592, 0.8267], ["N", 0.6135, 0.852, 0.7969], ["Y", 0.2763, 0.3527, 0.8065], ["O", 0.0538, 0.0677, 0.2138], ["O", 0.6944, 0.1559, 0.8572], ["Y", 0.3714, 0.7923, 0.6743], ["N", 0.908, 0.9435, 0.3216], ["O", 0.7759, 0.6236, 0.741], ["O", 0.5729, 0.0044, 0.707], ["Ti", 0.8, 0.7444, 0.284], ["O", 0.4806, 0.5493, 0.8193], ["Y", 0.6647, 0.5313, 0.8245], ["N", 0.0894, 0.7745, 0.7953], ["O", 0.6334, 0.7483, 0.2933], ["O", 0.1096, 0.5795, 0.3754], ["O", 0.0667, 0.0118, 0.6574], ["O", 0.5425, 0.3225, 0.8699], ["O", 0.8275, 0.148, 0.3844], ["N", 0.0361, 0.5372, 0.8597], ["Ti", 0.5446, 0.3588, 0.4176], ["Ti", 0.4847, 0.0236, 0.5601], ["Y", 0.488, 0.5178, 0.3107], ["O", 0.8541, 0.6526, 0.5391], ["O", 0.1974, 0.8873, 0.4017], ["Y", 0.7374, 0.6784, 0.4641], ["Y", 0.2904, 0.6288, 0.5352], ["Ti", 0.3121, 0.6985, 0.3851], ["Y", 0.6659, 0.3288, 0.2914], ["O", 0.2533, 0.3025, 0.723], ["O", 0.8855, 0.3553, 0.4628], ["O", 0.3399, 0.7969, 0.7746], ["Ti", 0.0489, 0.8983, 0.3643], ["Y", 0.0237, 0.809, 0.7029], ["O", 0.2664, 0.9805, 0.7236], ["O", 0.5131, 0.6311, 0.495], ["Ti", 0.0655, 0.0959, 0.291], ["O", 0.3861, 0.7566, 0.4528], ["Ti", 0.7337, 0.2117, 0.4276], ["N", 0.188, 0.0483, 0.3213], ["O", 0.9491, 0.8715, 0.4326], ["O", 0.5836, 0.5416, 0.3976], ["O", 0.8734, 0.7918, 0.216], ["O", 0.9187, 0.6241, 0.4407], ["O", 0.1477, 0.6812, 0.6964], ["O", 0.6971, 0.5466, 0.2789], ["O", 0.5956, 0.1103, 0.3037], ["O", 0.4223, 0.8507, 0.3433], ["O", 0.7508, 0.8638, 0.5181], ["O", 0.9575, 0.1802, 0.5309], ["Y", 0.8901, 0.9877, 0.5936], ["Y", 0.0785, 0.3562, 0.3952], ["Ti", 0.5327, 0.1591, 0.862], ["O", 0.0955, 0.1862, 0.434], ["O", 0.3344, 0.0219, 0.5261], ["O", 0.4915, 0.3064, 0.3368], ["Ti", 0.7827, 0.4559, 0.7205], ["Y", 0.5015, 0.3406, 0.5473], ["O", 0.3622, 0.9758, 0.877], ["Y", 0.3914, 0.0466, 0.351], ["Ti", 0.1188, 0.6141, 0.777], ["N", 0.1071, 0.6616, 0.5252], ["N", 0.9389, 0.9076, 0.7646], ["Y", 0.6608, 0.943, 0.334], ["Ti", 0.5881, 0.8588, 0.4868], ["O", 0.7248, 0.2887, 0.6764], ["Y", 0.7173, 0.7931, 0.7231], ["N", 0.941, 0.4639, 0.7532], ["O", 0.8424, 0.714, 0.8624], ["O", 0.094, 0.28, 0.3106], ["O", 0.0681, 0.0042, 0.5378], ["Ti", 0.7916, 0.2086, 0.545], ["Y", 0.884, 0.027, 0.4511], ["Ti", 0.2777, 0.9246, 0.7919], ["O", 0.2587, 0.567, 0.6227], ["O", 0.3893, 0.3268, 0.4564], ["O", 0.9464, 0.7176, 0.3294], ["Y", 0.3692, 0.4385, 0.6528], ["O", 0.8129, 0.9909, 0.6798], ["O", 0.8968, 0.4024, 0.5697], ["O", 0.0574, 0.2311, 0.8151], ["O", 0.6617, 0.4364, 0.477], ["O", 0.8091, 0.1429, 0.76], ["N", 0.2756, 0.299, 0.5674], ["O", 0.8825, 0.5722, 0.6536], ["O", 0.5514, 0.185, 0.4156], ["Ti", 0.4376, 0.6794, 0.7825], ["Y", 0.019, 0.1288, 0.7271], ["Ti", 0.1525, 0.2595, 0.5096], ["O", 0.6177, 0.3611, 0.7593], ["O", 0.8234, 0.7807, 0.6401], ["O", 0.2316, 0.5315, 0.7935], ["H", 0.1412, 0.0929, 0.1956], ["H", 0.3006, 0.4242, 0.2135], ["H", 0.1786, 0.3438, 0.2875], ["H", 0.941, 0.8929, 0.2104], ["H", 0.1191, 0.5706, 0.8859], ["H", 0.9857, 0.5897, 0.8712], ["H", 0.3584, 0.9038, 0.9009], ["H", 0.2221, 0.0424, 0.8725]]}, "definitions": "The barrier for holes is the channel's valence edge less the insulator's, and that for electrons is the insulator's conduction edge less the channel's. By our own rule, the glass's valence edge passes over one filled level for every 20 anions, which in oxides usually puts it 0.2 to 0.7 eV under the highest, and with nitrogen can put it further. Its conduction edge passes over up to as many empty levels that are spread over fewer than ten atoms.", "run_times": ["r²SCAN and HSE06 on the channel in our DFT code, 2 runs (3 to 12 atoms): 8 to 30 s each on 16 vCPUs (AMD EPYC, Intel Xeon).", "melt, quench and vibrations of the glass with PET-MAD, 6 runs (104 atoms): 1,486 to 3,245 s each on 4 vCPUs (AMD EPYC).", "r²SCAN relaxation of the glass in our DFT code, 6 runs (104 atoms): 222 to 560 s each on 16 vCPUs (AMD EPYC).", "levels of the glass in our DFT code, once with HSE06 and twice with dielectric-dependent PBE0, 6 runs (104 atoms): 264 to 636 s each on 16 vCPUs (AMD EPYC, Intel Xeon).", "melt and quench of the film with PET-MAD, 16 runs (126 atoms): 1,068 to 2,293 s each on 4 vCPUs (AMD EPYC, Intel Xeon).", "relaxation of the sheet on the film with PET-MAD and D3, 16 runs (162 atoms): 354 to 714 s each on 4 vCPUs (AMD EPYC, Intel Xeon).", "r²SCAN+rVV10 relaxation of the stack in our DFT code, 16 runs (162 atoms): 73 to 143 s each on 16 vCPUs (AMD EPYC, Intel Xeon)."]}